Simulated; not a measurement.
{"formula": "SrCaAuBi", "space_group": "F-43m", "property": "surface energy and band edges", "of": {"face": "(1 1 0)", "termination": "SrCaAuBi, with SrCaAuBi at 2.73 Å beneath it as cut"}, "method": {"name": "r²SCAN+rVV10 on a slab, with HSE06 for the band edges that are marked so", "program": "dft", "known_error": "In our tests on ten faces, ionisation energies were on average 0.4 eV off in HSE06 and 0.8 in r²SCAN, and up to 1.1 and 1.7 too low (MgO), and seven faces' affinities 0.3 and 0.4 eV off on average, and up to 0.9 and 1.2; the surface energy is untested."}, "notes": ["The cut breaks 4.7 Ca–Au (3.35 Å), 4.7 Ca–Bi (3.35 Å), 4.7 Sr–Au (3.35 Å) and 4.7 Sr–Bi (3.35 Å) bonds per nm², besides 9.5 Sr–Ca (3.86 Å) contacts, for the two new faces together.", "The slab is bare and stoichiometric. A learned potential (PET-OMat) chose its cut and starting positions, from which r²SCAN+rVV10 relaxed it, with its middle held. A reconstruction may have been missed.", "The remaining notes are on the crystal's structure and ground state.", "The ground state's two gaps alone don't show whether spin–orbit coupling has inverted the bands.", "Without spin–orbit coupling, the gap in r²SCAN+rVV10 of a compound of Pb, Bi or Po can be far wider than the real one, as it is in PbTe and Bi₂Te₃.", "With spin–orbit coupling a gap in r²SCAN+rVV10 is usually too narrow, unless the bands are inverted, so it needn't be nearer the real one than the gap without."], "caution": "Some of these results are doubtful; see the notes after them.", "values": {"surface_energy_J_per_m2": 0.68, "ionisation_energy_eV": 3.31, "electron_affinity_eV": 2.81, "ionisation_energy_hse06_eV": 3.23, "electron_affinity_hse06_eV": 2.8, "gap_at_face_eV": 0.5, "tensile_surface_stress_averaged_over_directions_N_per_m": 1.0, "outer_atoms_move_out_from_slab_middle_A": {"Sr": 0.11, "Ca": -0.18, "Au": -0.29, "Bi": 0.17}}, "structure": {"cell": {"a": 7.726}, "sites": [["Sr", "4a", 0, 0, 0], ["Ca", "4b", 0.5, 0.5, 0.5], ["Au", "4c", 0.25, 0.25, 0.25], ["Bi", "4d", 0.75, 0.75, 0.75]], "relaxed_in": "r²SCAN+rVV10", "starting_structure": "a calculated one from the Alexandria database", "slab": {"atoms": 32, "thickness_A": 21.9, "surface_cell": {"a": 5.46, "b": 7.73, "gamma": 90.0}}}, "ground_state": {"method": "r²SCAN+rVV10", "program": "dft", "energy_above_hull_meV_per_atom": 54, "magnetic_order": "none"}, "notes_on_the_results": {"notes": ["The values leave out spin–orbit coupling, which takes the crystal's gap from 0.50 to 0.23 eV, and can move both band edges. If it inverts the bands, the real face may have states that cross the gap."]}, "run_times": {"this_property": ["The learned potential PET-OMat, first guess at the structure, which DFT may not use (4 atoms): 9 s on 4 vCPUs (AMD EPYC).", "The learned potential PET-OMat, screening and relaxations of candidate slabs, 3 runs (at most 128 atoms): from 33 s (1 face) to 79 s (9 faces) on 16 vCPUs (AMD EPYC), summing to 2.8 min.", "r²SCAN+rVV10 relaxation in a fixed cell, 6 runs (cell with vacuum): from 18 s (24 atoms, 15 k-points, 4 steps) to 2.2 min (80 atoms, 6 k-points, 5 steps) on 16 vCPUs (AMD EPYC), summing to 5.2 min.", "r²SCAN+rVV10 single point, 13 runs: from 8 s (20 atoms, 36 k-points, cell with vacuum) to 3.1 min (80 atoms, 9 k-points, cell with vacuum) on 16 vCPUs (AMD EPYC), summing to 9.8 min.", "r²SCAN+rVV10 single point, 7 runs: from 11 s (4 atoms, 288 k-points) to 35 s (4 atoms, 1,500 k-points) on 4 vCPUs (AMD EPYC), summing to 2.5 min.", "r²SCAN+rVV10 single point with band energies, 3 runs (cell with vacuum): from 85 s (32 atoms, 24 k-points, bands at 22 k-points) to 5.4 min (80 atoms, 9 k-points, bands at 14 k-points) on 16 vCPUs, summing to 8.4 min.", "r²SCAN+rVV10 single point with band energies, 2 runs (4 atoms, bands at 1 k-point): 5 s (5×5×5 k-mesh) and 5 s (6×6×6 k-mesh) on 4 vCPUs (AMD EPYC).", "HSE06 single point with band energies (4 atoms, 5×5×5 k-mesh, bands at 3 k-points): 21 s on 16 vCPUs (AMD EPYC).", "HSE06 single point, 3 runs (cell with vacuum): from 54 s (24 atoms, 6 k-points) to 3.2 min (56 atoms, 4 k-points) on 16 vCPUs (AMD EPYC), summing to 5.0 min.", "Together these used 8.6 vCPU-hours.", "These runs were for 5 cuts of its faces together."]}}